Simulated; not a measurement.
{"formula": "Ti2GaSi3", "space_group": "Amm2", "property": "optical response and colour of a metal", "method": {"name": "r²SCAN", "program": "dft", "known_error": "In our tests on 21 metals, its reflectance near 633 nm missed the measured one by 4 percentage points in the median, but by 19 to 28 in copper, TiN and AuAl₂, and in an earlier test by 38 in VN."}, "notes": ["The spectrum is that of independent particles, without local fields or spin–orbit coupling. The free electrons' damping isn't calculated, but taken as 0.1 eV. The transitions between bands are smeared by 0.1 eV, and their lifetimes, which would smooth peaks and dips, are left out.", "A reflectance is a flat surface's at normal incidence, and the colour is that of its mirror reflection in daylight. They and ε are means over polarisations. The film is free-standing and has that mean ε, and the sunlight is AM1.5G. The sphere is far smaller than the wavelength, and a value for a range is a mean over photon energy.", "The lowest plasmon is taken as the first energy at which ε₁ rises through zero with an ε₂ under 2, or under 5 if that zero is sharp. The strongest peak of energy loss can lie far higher. Over 8 eV ε₁ often grazes zero, so the plasmon can be many eV wide, and another zero could have counted. Its energy hasn't been tested against measurement."], "values": {"unscreened_plasma_energy_of_free_electrons_eV": 3.59, "least_unscreened_plasma_energy_over_polarisations_eV": 2.75, "polarisation_of_plasmon_and_onset": "along b", "lowest_plasmon_eV": 18.41, "interband_onset_eV": null, "reflectance_percent": {"450 nm": 51, "550 nm": 50, "633 nm": 50, "650 nm": 50}, "permittivity_at_633_nm": {"ε1": 10, "ε2": 22}, "interband_ε2": {"0.5 eV": 46, "0.75 eV": 30, "1 eV": 22, "1.25 eV": 24, "1.5 eV": 23, "2 eV": 21, "3 eV": 21, "5 eV": 18}, "colour_CIELAB": {"L*": 76, "a*": 0, "b*": -1, "C*": 1}, "sunlight_absorbed_by_an_opaque_piece_percent": 47, "daylight_through_a_10_nm_film_percent": 20, "width_of_hyperbolic_range_eV": 0.0, "absorption_of_a_small_sphere_in_water_um2_per_um3": {"400 to 700 nm": 9.5, "700 to 1350 nm": 4.6}, "mean_interband_ε2_from_800_to_2500_nm": 27}, "structure": {"cell": {"a": 3.59, "b": 3.579, "c": 13.599}, "sites": [["Ti", "2a", 0, 0, 0], ["Ti", "2b", 0.5, 0, 0.197], ["Ga", "2a", 0, 0, 0.3471], ["Si", "2a", 0, 0, 0.6576], ["Si", "2b", 0.5, 0, 0.5396], ["Si", "2b", 0.5, 0, 0.8504]], "relaxed_in": "r²SCAN", "starting_structure": "a calculated one, made by putting other elements into a structure from the Materials Project or the Crystallography Open Database and relaxing it with the learned potential PET-OMat"}, "ground_state": {"method": "r²SCAN", "program": "dft", "energy_above_hull_meV_per_atom": 10, "magnetic_order": "none"}, "notes_on_the_results": {"notes": ["The free electrons' plasma energy is 3.59 eV (3.2 along a, 4.6 along b and 2.8 along c). The plasmon is given for light polarised along b, where the crystal conducts best. That polarisation's ε₁ first rises through zero at 0.94 eV, but with an ε₂ of 16 that is too damped to count as a plasmon. The lowest zero that is sharp, or has little loss, is the plasmon at 18.41 eV.", "For light polarised along b, the ε₂ of the transitions between bands is already over 1 at 0.3 eV, the lowest energy that is looked at, so no onset is given. A clear window, in which it stays under 1 just above the plasmon, is looked for only where the plasmon lies under 5 eV.", "At 633 nm, depending on the polarisation, it reflects 47% along a, 49% along b and 54% along c, a contrast of 6 points by the unrounded values.", "The absorption of a small sphere of it in water has no strong, clear peak between 0.5 and 5 eV, but rises to 30 μm² per μm³ by 5 eV. The sphere's plasmon needs ε₁ near −3.5 and a small ε₂.", "From 3.64 eV to 5.06 eV, ε₁ is negative for one polarisation and positive for another, and that is the widest of several such stretches. But to count as hyperbolic it has to be larger in size than ε₂ in both, and no such range is 0.05 eV wide. Within that stretch it comes nearest at 4.24 eV, where ε is 3.9 + 19i along a, −2.9 + 16i along b and 2.5 + 15i along c."]}, "run_times": {"this_property": ["r²SCAN single point with independent-particle optics (6 atoms, 672 k-points, 336-point k-mesh for the optics, 63 bands, k·p interpolation between the k-points): 38 s on 4 vCPUs (AMD EPYC)."]}}